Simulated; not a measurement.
{"formula": "Rb2(H3PO4)(SeO4)", "space_group": "Pc", "property": "Seebeck coefficient against doping and temperature", "of": {"carriers": "electrons"}, "method": {"name": "Boltzmann equation at a constant relaxation time, on r²SCAN's bands with spin–orbit coupling", "program": "The DFT code and BoltzTraP2 26.3.1", "known_error": "In our only tests with gaps over 1 eV in r²SCAN, on three oxides and TiCoSb, whose gaps reach 2.2 eV, it fell short of all 14 measured coefficients, typically by a third."}, "notes": ["BoltzTraP2 interpolated the bands from 78 k-points that symmetry leaves distinct, and misses further points near the edges by about 1 meV.", "Each mass is that of one parabolic band with as many electrons and the same conductivity or Seebeck coefficient.", "The values without an axis are for grains of all orientations side by side. In so low a symmetry the axes are the conductivity's principal ones, which are found anew at each doping and temperature.", "While one sign of carrier conducts, the coefficient depends on how the relaxation time changes with energy, and not on its length. The second set of values has scattering in proportion to the density of states, which in doped crystals missed measurements by more, nearly always falling short, and sometimes had the wrong sign.", "The highest power factor is sought among the dopings of 10¹⁷ to 10²¹ per cm³ that give the coefficient the carriers' own sign, and leave the Fermi level within 0.5 eV of the gap.", "Doping only moves the Fermi level in the static crystal's bands, which is crude at 10²¹ per cm³. Phonon drag and polarons are left out, and whether the crystal can be so doped or so heated isn't calculated.", "The remaining notes are on the crystal's structure and ground state.", "The gap in r²SCAN is typically 20 to 30% too narrow, by our tests."], "caution": "The crystal's structure or ground state is in some doubt; see the notes after the results.", "structure": {"cell": {"a": 7.478, "b": 7.7, "c": 9.683, "beta": 128.17}, "sites": [["Rb", "2a", 0, 0.0689, 0], ["Rb", "2a", 0.2165, 0.4373, 0.436], ["H", "2a", 0.5089, 0.3417, 0.8344], ["H", "2a", 0.6421, 0.2626, 0.2519], ["H", "2a", 0.7306, 0.2267, 0.6061], ["P", "2a", 0.762, 0.4449, 0.4727], ["Se", "2a", 0.469, 0.0626, 0.9695], ["O", "2a", 0.2641, 0.0791, 0.3829], ["O", "2a", 0.4327, 0.2181, 0.0687], ["O", "2a", 0.4662, 0.1527, 0.8125], ["O", "2a", 0.5202, 0.4756, 0.8333], ["O", "2a", 0.7202, 0.0285, 0.6138], ["O", "2a", 0.7846, 0.2935, 0.3761], ["O", "2a", 0.7589, 0.3571, 0.618], ["O", "2a", 0.9509, 0.4282, 0.0537]], "relaxed_in": "r²SCAN", "starting_structure": "a calculated one from the Materials Project"}, "values": {"net_doping_per_cm3": [1e+18, 1e+19, 1e+20, 1e+21], "seebeck_coefficient_microvolt_per_K": {"300 K": [-442, -248, -90, -19], "600 K": [-533, -337, -155, -36], "900 K": [-587, -389, -200, -50]}, "seebeck_coefficient_with_scattering_by_density_of_states_microvolt_per_K": {"300 K": [-390, -201, -57, 7], "600 K": [-479, -284, -108, 5], "900 K": [-530, -333, -146, -1]}, "seebeck_coefficient_by_axis_microvolt_per_K": {"best conducting": {"300 K": [-442, -249, -91, -27], "600 K": [-535, -339, -158, -49], "900 K": [-592, -395, -207, -65]}, "second": {"300 K": [-441, -248, -89, -21], "600 K": [-531, -334, -151, -37], "900 K": [-579, -382, -191, -49]}, "third": {"300 K": [-442, -249, -90, -6], "600 K": [-534, -337, -156, -15], "900 K": [-587, -390, -201, -27]}}, "conductivity_over_relaxation_time_1e18_per_ohm_m_s": {"300 K": [0.041, 0.4, 3.8, 26], "600 K": [0.038, 0.38, 3.6, 25], "900 K": [0.035, 0.35, 3.4, 23]}, "conductivity_over_relaxation_time_by_axis_1e18_per_ohm_m_s": {"best conducting": {"300 K": [0.043, 0.43, 4.0, 31], "600 K": [0.04, 0.4, 3.9, 30], "900 K": [0.038, 0.38, 3.7, 28]}, "second": {"300 K": [0.04, 0.4, 3.8, 25], "600 K": [0.037, 0.37, 3.5, 24], "900 K": [0.034, 0.34, 3.2, 22]}, "third": {"300 K": [0.038, 0.38, 3.6, 21], "600 K": [0.036, 0.36, 3.4, 19], "900 K": [0.033, 0.33, 3.2, 18]}}, "fermi_level_above_the_conduction_band_bottom_eV": {"300 K": [-0.07, 0.0, 0.11, 0.44], "600 K": [-0.19, -0.07, 0.08, 0.42], "900 K": [-0.34, -0.16, 0.05, 0.41]}, "conductivity_mass_in_electron_masses": {"300 K": [0.7, 0.7, 0.74, 1.1], "600 K": [0.74, 0.75, 0.78, 1.1], "900 K": [0.8, 0.81, 0.84, 1.2]}, "seebeck_mass_in_electron_masses": {"300 K": [0.67, 0.67, 0.68, 0.64], "600 K": [0.68, 0.68, 0.69, 0.6], "900 K": [0.69, 0.69, 0.69, 0.56]}, "highest_power_factor_over_relaxation_time_1e10_W_per_m_K2_s": {"300 K": 3.3, "600 K": 8.8, "900 K": 14}, "doping_at_that_power_factor_per_cm3": {"300 K": 4e+19, "600 K": 1e+20, "900 K": 2e+20}, "seebeck_coefficient_at_that_power_factor_microvolt_per_K": {"300 K": -137, "600 K": -140, "900 K": -155}, "gap_of_these_bands_eV": 5.14}, "ground_state": {"method": "r²SCAN", "program": "dft", "energy_above_hull_meV_per_atom": 0, "magnetic_order": "none"}, "notes_on_the_results": {"notes": ["The bands have a gap of 5.14 eV, against a gap of 5.13 eV without spin–orbit coupling.", "Within 0.3 eV of their bottom, the conduction bands have minima at Γ (one valley).", "The remaining notes are on the crystal's structure and ground state.", "Learned potentials relaxed some other structures of this formula and put them higher, and DFT didn't calculate them, so one may still be lower."]}, "run_times": {"this_property": ["r²SCAN+SOC single point with band energies, 3 runs (30 atoms, 3×3×3 k-mesh): from 23 s (bands at 5 k-points) to 1.8 min (bands at 81 k-points) on 16 vCPUs (AMD EPYC), summing to 3.0 min.", "BoltzTraP2, band interpolation and Boltzmann transport (30 atoms, 34 bands, 78 irreducible k-points): 8 s on 4 vCPUs (AMD EPYC).", "BoltzTraP2, band interpolation and search for valleys (30 atoms, 34 bands, 78 irreducible k-points): 3 s on 4 vCPUs (AMD EPYC).", "Together these used 48 vCPU-minutes."]}}